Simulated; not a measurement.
{"formula": "Tl3Mn2ScSe6", "space_group": "C2/m", "property": "relaxed structure and formation energy", "method": {"name": "r²SCAN", "program": "our DFT code", "known_error": "On magnetic metals in our tests, it missed measured formation enthalpies by 0.08 eV per atom and volumes by 2% on average. Its competing phases and elements may have used any of our builds. Put on one zero, their energies agreed within 0.13 meV per atom in nine of ten, but about one magnetic run in fifty ended in another state."}, "notes": ["A learned potential took the relaxation's first steps, and DFT finished it. No distortion of lower symmetry was looked for, except any that an order of spins or orbitals brings, so the crystal may be unstable against one.", "The values with spin–orbit coupling rest on a further run, with no atom moved and the spins started along c. All the others leave it out. In our tests on six compounds, our DFT code and VASP differed by 0.01 eV per atom on average in the coupling's effect on the formation energy.", "The hull is built from a list of measured and predicted phases of these elements, in the same method. Most of those were relaxed by a learned potential and then loosely by DFT, which in a few left the potential's cell as it was.", "In our tests the cohesive energies of 22 transition metals missed by 0.4 eV per atom on average, and a compound carries its elements' errors in proportion.", "Without spin–orbit coupling, which lowers free atoms of Tl, Pb, Bi and Po, the cohesive energy is too high.", "The states at the Fermi level are averaged over about 0.1 eV.", "A label such as Tl1 counts that element's sites, in the structure's order.", "Our list of phases has no other structure of this formula, so none was compared.", "Without a U, r²SCAN can turn an insulating sulfide or selenide with moments into a metal, as r²SCAN did GaV₄S₈ in our tests, though most such metals had no gap in HSE06 either.", "r²SCAN can give a metal moments that are too large, or that the real one lacks, and can choose the wrong order."], "values": {"formation_energy_eV_per_atom": -0.909, "energy_above_hull_meV_per_atom": 31, "cohesive_energy_eV_per_atom": 3.57, "band_gap_eV": 0.0, "states_at_fermi_level_per_eV_per_atom": 0.38, "unenhanced_sommerfeld_coefficient_mJ_per_K2_per_mol_of_atoms": 0.9, "density_g_per_cm3": 6.97, "volume_Å3_per_atom": 24.67, "magnetic_order": "ferromagnetic", "kind_of_order_is_decided_in_this_method": true, "net_moment_μB_per_formula_unit": 8.21, "formation_energy_with_spin_orbit_eV_per_atom": -0.877, "band_gap_with_spin_orbit_eV": 0.0, "states_at_fermi_level_with_spin_orbit_per_eV_per_atom": 0.38, "dimensions_of_bonding": 3, "is_polar": false, "nearest_neighbours_Å": {"Mn–Se": 2.63, "Sc–Se": 2.71, "Tl–Se": 3.19}, "neighbours": {"Tl1": "6 Se (2 at 3.19 and 4 at 3.25 Å)", "Tl2": "6 Se (2 at 3.21, 2 at 3.23 and 2 at 3.24 Å) and 6 Tl at 3.78 to 3.96 Å", "Mn": "6 Se (2 at 2.63, 2 at 2.64 and 2 at 2.65 Å) [MnSe₆ octahedron, angles 84 to 94°]", "Sc": "6 Se (2 at 2.71 and 4 at 2.73 Å) [ScSe₆ octahedron, angles 85 to 95°]", "Se1": "2 Mn at 2.63 Å, 1 Sc at 2.71 Å and 3 Tl (1 at 3.19 and 2 at 3.24 Å)", "Se2": "2 Mn at 2.64 and 2.65 Å, 1 Sc at 2.73 Å and 3 Tl (1 at 3.21, 1 at 3.23 and 1 at 3.25 Å)"}, "shortest_distances_of_other_pairs_Å": {"Mn–Sc": 3.89, "Mn–Mn": 3.9}, "lowest_mixture_of_other_formulas": [{"formula": "TlMnSe2", "space_group": "Pnma", "share_of_atoms": 0.667, "formation_energy_eV_per_atom": -0.681, "structure_is_from": "our own calculations"}, {"formula": "TlScSe2", "space_group": "R-3m", "share_of_atoms": 0.333, "formation_energy_eV_per_atom": -1.456, "structure_is_from": "the Materials Project"}], "energy_above_that_mixture_meV_per_atom": 31}, "structure": {"cell": {"a": 6.767, "b": 11.688, "c": 7.806, "beta": 106.51}, "sites": [["Tl", "2a", 0, 0, 0], ["Tl", "4g", 0, 0.3383, 0], ["Mn", "4h", 0, 0.1673, 0.5], ["Sc", "2d", 0, 0.5, 0.5], ["Se", "4i", 0.2192, 0, 0.688], ["Se", "8j", 0.2347, 0.3284, 0.6929]], "relaxed_in": "r²SCAN", "before_relaxation": {"source": "a calculated one from the Alexandria database", "space_group": "C2/m", "cell": {"a": 6.722, "b": 11.629, "c": 7.936, "beta": 106.08}, "sites": [["Tl", "2a", 0, 0, 0], ["Tl", "4g", 0, 0.3388, 0], ["Mn", "4h", 0, 0.1669, 0.5], ["Sc", "2d", 0, 0.5, 0.5], ["Se", "4i", 0.2141, 0, 0.6849], ["Se", "8j", 0.2358, 0.3262, 0.6889]]}}, "notes_on_the_results": {"notes": ["Through its 6 Se, each Tl shares edges with 6 Tl, 4 Mn and 2 Sc, and corners with 4 Mn and 2 Sc. Through its 6 Se, Mn shares edges with 6 Tl, 3 Mn and 3 Sc, and corners with 6 Tl. Through its 6 Se, Sc shares edges with 6 Tl and 6 Mn, and corners with 6 Tl.", "The formation energy is relative to hcp Tl, antiferromagnetic δ-Mn (lower in r²SCAN than its usual form), hcp Sc (ferromagnetic in r²SCAN, unlike the real metal; the moments lower that metal by about 40 meV per Sc atom) and trigonal Se."]}, "run_times": {"relaxation_and_ground_state": ["The learned potential PET-OMat, first guess at the structure, which DFT may not use (12 atoms): 13 s on 4 vCPUs (AMD EPYC).", "Our DFT code, r²SCAN single point (12 atoms, 32 k-points, spin-polarised): 30 s on 4 vCPUs (Intel Xeon).", "Our DFT code, r²SCAN single point, 18 runs (spin-polarised): from 14 s (12 atoms, 144 k-points, light settings) to 11 min (48 atoms, 96 k-points) on 16 vCPUs (Intel Xeon), summing to 21 min.", "Our DFT code, r²SCAN relaxation, 7 runs (spin-polarised): from 21 s (12 atoms, 180 k-points, 7 steps) to 3.5 min (48 atoms, 96 k-points, 2 steps) on 16 vCPUs, summing to 9.3 min.", "Our DFT code, r²SCAN single point with band energies (12 atoms, 384 k-points, bands at 226 k-points, spin-polarised): 75 s on 16 vCPUs (Intel Xeon).", "Our DFT code, r²SCAN single point with density of states (12 atoms, 63 k-points, 504-point k-mesh for the density of states, spin-polarised): 46 s on 16 vCPUs (Intel Xeon).", "Our DFT code, r²SCAN+SOC single point with density of states (12 atoms, 63 k-points, 504-point k-mesh for the density of states): 2.0 min on 16 vCPUs (Intel Xeon).", "Together these used 9.2 vCPU-hours."]}}